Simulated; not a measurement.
{"formula": "K2TlInBr4", "space_group": "P2/m", "property": "refractive index and optical absorption", "method": {"name": "r²SCAN+rVV10 by independent particles, moved to HSE06's gap, without excitons, local fields, phonons or spin–orbit coupling", "program": "dft", "known_error": "In our tests on 54 crystals with direct gaps over 1.2 eV, it missed the refractive index measured below the gap by 3% on average, while Abbe numbers were about a quarter too high, and absorption near the edge was often only half the measured."}, "notes": ["If p, d or f levels of Tl form a band edge, spin–orbit coupling mixes them, which can shrink the spread between polarisations.", "The onsets share the error of HSE06's gap. In our tests on 150 semiconductors to which it gave 1 to 4 eV, HSE06 missed the measured gap by 0.3 eV on average, and was up to about 1 eV too narrow in ionic ones.", "In our tests on five halides of Tl or Pb, HSE06's gap with the coupling was 0.4 to 1.0 eV narrower than the measured one.", "Coordinates of k are in the reciprocal axes of the conventional cell.", "The remaining notes are on the crystal's structure and ground state.", "Without spin–orbit coupling, the gap in r²SCAN+rVV10 of a halide of Tl or Pb is typically about 10% too narrow.", "With spin–orbit coupling a gap in r²SCAN+rVV10 is usually too narrow, so it needn't be nearer the real one than the gap without."], "caution": "Some of these results are doubtful; see the notes after them.", "values": {"refractive_index_at_long_wavelengths": 1.92, "electronic_permittivity": 3.67, "refractive_index_at_589_nm": 1.99, "refractive_index_at_589_nm_by_polarisation": {"along b": 1.98, "along a": 1.98, "perpendicular to the ab plane": 2.0}, "birefringence_at_long_wavelengths": 0.012, "birefringence_at_589_nm": 0.015, "abbe_number": 17, "onset_of_direct_absorption_at_1_per_μm_eV": 3.68, "onset_above_band_gap_eV": 0.14, "onset_of_direct_absorption_at_10_per_μm_eV": 4.18, "direct_absorption_at_589_nm_per_μm": 0, "efficiency_of_an_ideal_solar_cell_0.5_μm_thick_by_direct_absorption_percent": 0.7}, "structure": {"cell": {"a": 8.001, "b": 4.622, "c": 8.123, "beta": 109.18}, "sites": [["K", "1a", 0, 0, 0], ["K", "1e", 0.5, 0.5, 0], ["Tl", "1f", 0, 0.5, 0.5], ["In", "1g", 0.5, 0, 0.5], ["Br", "2m", 0.253, 0, 0.7567], ["Br", "2n", 0.2487, 0.5, 0.2437]], "relaxed_in": "r²SCAN+rVV10", "starting_structure": "a calculated one from the Alexandria database"}, "ground_state": {"method": "r²SCAN+rVV10", "program": "dft", "energy_above_hull_meV_per_atom": 33, "magnetic_order": "none"}, "notes_on_the_results": {"notes": ["Every transition is moved up by 0.50 eV, which makes the least direct gap 3.54 eV, as in HSE06. That is also its band gap.", "The transition across r²SCAN+rVV10's least direct gap, at the zone-boundary point k = (0, 0, 0.5), is allowed: its Kane energy 2|p|²/m is 1.15 eV, as a mean over polarisations.", "Some polarisation reaches 1 per μm at 3.56 eV, and at 4.09 eV all of them do, a spread of 0.53 eV. The first polarisation lies perpendicular to the ab plane and the last along b, 90° apart.", "Up to 11 eV, the mean ε₂, smoothed by 0.1 eV, has peaks of 2.3 at 4.4 eV, 7.9 at 5.8 eV, 6.3 at 7.4 eV and 2.9 at 8.9 eV.", "Spin–orbit coupling, which is left out, narrows the least direct gap by 0.12 eV, and may move the onsets by as much."]}, "run_times": {"this_property": ["HSE06 single point with band energies (8 atoms, 16 k-points, bands at 2 k-points): 7 s on 16 vCPUs (AMD EPYC).", "r²SCAN+rVV10 single point with independent-particle optics (8 atoms, 54 k-points, 85 bands, k·p interpolation between the k-points): 57 s on 4 vCPUs (Intel Xeon).", "r²SCAN+rVV10 single point with independent-particle optics (8 atoms, 54 k-points, 1 k-point for the optics, 20 empty bands): 33 s on 4 vCPUs (Intel Xeon).", "Together these used 7.9 vCPU-minutes."]}}